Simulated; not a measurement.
{"formula": "CdSnP2", "space_group": "I-42d", "property": "relaxed structure and ground state", "method": {"name": "vdW-DF-cx", "program": "VASP 6.6.1", "in_general": "The crystal is relaxed with density functional theory in VASP, a plane-wave PAW code, using vdW-DF-cx, a nonlocal van der Waals functional, with spin. DFT starts from a learned potential's guess (PET-MAD or PET-OMat) where that lies near the starting structure, and from the starting structure too where the guess goes far. A few collinear magnetic orders are tried wherever a moment survives, and the relaxation keeps the starting symmetry unless such an order lowers it. All this is at 0 K, for perfectly ordered crystals, without zero-point energy, spin–orbit coupling or a Hubbard U. VASP gives the energies, forces and stresses, and our own optimiser moves the atoms and the cell, with the stress corrected for the finite cutoff."}, "structure": {"cell": {"a": 5.906, "c": 11.58}, "sites": [["Cd", "4a", 0, 0, 0], ["Sn", "4b", 0, 0, 0.5], ["P", "8d", 0.2544, 0.25, 0.125]], "relaxed_in": "vdW-DF-cx", "starting_structure": "a calculated one from the Materials Project", "before_relaxation": {"space_group": "I-42d", "cell": {"a": 5.931, "c": 11.618}, "sites": [["Cd", "4a", 0, 0, 0], ["Sn", "4b", 0, 0, 0.5], ["P", "8d", 0.2582, 0.25, 0.125]]}}, "values": {"volume_Å3_per_atom": 25.24, "density_g_per_cm3": 4.82, "formation_energy_eV_per_atom": -0.063, "band_gap_eV": 0.34, "least_direct_gap_eV": 0.34, "magnetic_order": "none"}, "notes_on_the_results": {"notes": ["Relaxed CdSnP₂: space group I-42d, 8 atoms in the primitive cell, 25.24 Å³ per atom, 4.82 g/cm³", "Neighbours: Cd has 4 P at 2.56 Å [CdP₄ tetrahedron]. Sn has 4 P at 2.53 Å [SnP₄ tetrahedron]. P has 2 Sn at 2.53 Å and 2 Cd at 2.56 Å.", "Formation energy: −0.063 eV per atom, from hcp Cd (space group P6_3/mmc), white Sn (space group I4_1/amd; vdW-DF-cx puts this form 56 meV per atom lower than grey Sn) and black P (space group Cmce; measured enthalpies start from red P or else from white P, which lies higher).", "Magnetism: no moments survive from a start with parallel spins.", "Band gap (vdW-DF-cx): 0.34 eV, direct, at Γ."]}, "run_times": {"this_calculation": ["VASP, vdW-DF-cx single point, 3 runs (8 atoms): from 36 s (3×3×3 k-mesh, spin-polarised, light settings) to 61 s (5×5×5 k-mesh) on 16 vCPUs, summing to 2.6 min.", "The learned potential PET-OMat, finite-difference Hessian to precondition DFT's relaxation (8 atoms): 11 s on 4 vCPUs (AMD EPYC).", "VASP, vdW-DF-cx relaxation (8 atoms, 75 k-points, 3 steps): 1.9 min on 16 vCPUs (Intel Xeon).", "VASP, vdW-DF-cx single point with band energies (8 atoms, 5×5×5 k-mesh, bands at 76 k-points): 2.4 min on 16 vCPUs (Intel Xeon).", "Together these used 1.9 vCPU-hours."]}}